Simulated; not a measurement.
{"step": "CF2* → CF* + F*", "face": "Pt(111)", "about": "Part of a network of reactions for the thermal atomic layer deposition of Pt on itself. The slab was cut from the crystal at rev-vdW-DF2's lattice (a = 3.954 Å), and is 6.8 Å thick, with its lowest 50% of atoms held. In rev-vdW-DF2's tests of this slab with Cl, CO and an adatom, a finer k-mesh than the energies' moved an energy of adsorption by up to 0.02 eV (1.5%), a wider cell (where the site was the same) by 0.03 eV (1.7%), and more held layers by 0.04 eV (2.7%), where the percentages are of those energies' mean size.", "method": "Plane-wave PAW DFT in our DFT code. rev-vdW-DF2 made the structures and vibrations, from starts that learned potentials proposed, and r²SCAN+rVV10, optB88-vdW and RPBE are single points on those structures. optB88-vdW is close kin to rev-vdW-DF2, so their agreement shows little, and RPBE has no dispersion, so it binds large fragments too weakly. A star marks what is adsorbed. Each fragment is alone in its cell on a clean face, where a film that grows is crowded and rough. Energies are electronic, with no zero-point energy unless they say so. The slab is Pt76, with its lowest 38 atoms held, in a cell of 1.29 nm² by 22.5 Å, with a dipole correction. Its k-mesh is 2×2 shifted for structures and 3×3 shifted for energies, which are extrapolated from a Gaussian smearing of 0.2 eV. Each energy had a search for lower electronic states. rev-vdW-DF2's also tested for a magnet, and the other methods have spin only where it found one. Wavenumbers are with the slab held still, so by the reduced mass the stretch of a bond to one of its atoms is too low, by up to about half where that atom is much the lighter. Reactants and products are each at their lowest found, and apart, from runs that aren't among those timed here. Atoms count as bonded within 1.22 times the sum of their covalent radii plus 0.1 Å, and hollows of different stacking aren't told apart.", "search": "The learned potential PET-MAD began 18 scans and 40 guesses with the bonds half made, and refined the lowest, which it also tried at 24 other places. Another learned potential climbed from 32 copies of the lowest tops. DFT tried 1 of the lowest paths, and a lower one may exist. Moves between sites and conformers are taken to be faster than the step. One calculator jumped between all these structures, which is the likely cause of any warning on its trajectory's energy.", "known_errors": ["Against 15 barriers of small molecules on Ru, Rh, Ir and NiAl, derived from measurements (three are those of functionals that match molecular beams, one of them RPBE), the mean absolute error was 0.41 eV (46% of the mean size) in rev-vdW-DF2, 0.50 (55%) in r²SCAN+rVV10, 0.35 (39%) in optB88-vdW and 0.16 (18%) in RPBE. On average rev-vdW-DF2 put the 7 from the gas 0.56 eV (77%) too low, the 5 splittings on the surface 0.29 eV (31%) too low and the 3 recombinations 0.28 eV (22%) too high. In rev-vdW-DF2, 29 differences between them of over 0.2 eV (0.87 on average) were 58% off, and 86% had the right sign. So rev-vdW-DF2 missed our pass mark (0.2 eV and 25%, with differences under 50% off and 85% right in sign). RPBE met it. Trends between faces are barely tested. No measured case had a halogen, a precursor or a large ligand, or was on Mo or a silicide.", "A random 162 steps were searched again on PET-MAD alone, about three times as hard and from another seed. In rev-vdW-DF2 its top was over 0.1 eV lower (about 14% of a typical barrier) in 24, and that much higher in 11. Only 10 of the lower ones were converged saddles that lead to the products, and those were at most 0.5 eV lower.", "As a test of the program alone, VASP made r²SCAN+rVV10 single points on the same structures for 1099 steps of smaller fragments without spin. Its barriers differed from our DFT code's by a mean 0.004 eV (0.6% of their mean size), and by at most 0.03."], "outcome": "The top is a saddle that was converged on DFT's forces, with a negative curvature along its mode. DFT relaxations from its two sides gave the structures before and after it. Those could stop at 0.05 eV/Å, so either may be a shelf and no true minimum.", "top_above_the_reactants_eV": {"rev-vdW-DF2": 0.77, "r²SCAN+rVV10": 0.73, "optB88-vdW": 0.77, "RPBE": 0.86, "range": "0.13 eV, 17% of their mean size (0.04 eV without RPBE)"}, "reaction_energy_eV": {"rev-vdW-DF2": 0.02, "r²SCAN+rVV10": -0.07, "optB88-vdW": 0.05, "RPBE": 0.04, "range": "0.12 eV, of values near zero (0.12 eV without RPBE)", "signs": "differ"}, "rates": {"about": "By transition-state theory, at kT/h over the highest in free energy of the top and the two sides, with no tunnelling, diffusion or count of equivalent paths. Where two fragments meet, a constant is per site, and is to be multiplied by both coverages. The adsorbate's atoms vibrate harmonically on a rigid slab, with imaginary modes and those under 50 cm⁻¹ raised to that, which understates the entropy of what is loosely bound.", "°C": [200, 300, 400], "forward": {"rev-vdW-DF2_zero_point_change_to_the_top_eV": -0.05, "rev-vdW-DF2_prefactor_over_the_top_at_300_°C_per_s": "7.1e+12", "log10_rate_constant_per_s": {"rev-vdW-DF2": [5.1, 6.5, 7.5], "r²SCAN+rVV10": [5.5, 6.8, 7.8], "optB88-vdW": [5.1, 6.5, 7.5], "RPBE": [4.1, 5.7, 6.8], "range": [1.4, 1.1, 1.0], "range_without_RPBE": [0.4, 0.3, 0.3]}}, "backward": {"rev-vdW-DF2_zero_point_change_to_the_top_eV": -0.01, "rev-vdW-DF2_prefactor_over_the_top_at_300_°C_per_s": "2.7e+12", "log10_rate_constant_per_s": {"rev-vdW-DF2": [4.6, 6.0, 6.9], "r²SCAN+rVV10": [4.0, 5.5, 6.6], "optB88-vdW": [4.8, 6.2, 7.1], "RPBE": [3.8, 5.3, 6.4], "range": [1.0, 0.9, 0.7], "range_without_RPBE": [0.8, 0.7, 0.5]}}}, "in_rev-vdW-DF2": {"apart": {"CF2*": "C to 2 Pt", "CF*": "C to 3 Pt", "F*": "F to 1 Pt"}, "along_the_path": {"before": {"eV_against_the_top_on_the_structures_mesh": -0.76, "parting_C2–F3_Å": 1.35, "bonded": "C to 2 Pt"}, "top": {"eV_against_the_top_on_the_structures_mesh": 0.0, "parting_C2–F3_Å": 2.06, "bonded": "C to 2 Pt; F to 1 Pt"}, "after": {"eV_against_the_top_on_the_structures_mesh": -0.66, "parting_C2–F3_Å": 3.4, "bonded": "C to 3 Pt; F to 1 Pt"}}, "at_the_top": {"bonds_to_the_slab_Å": {"C2–Pt(s)": [1.94, 1.94], "F3–Pt(s)": [2.07]}, "own_bonds_Å": {"F1–C2": 1.29}, "bader_charge_e": -0.48, "bader_charges_e": {"F1": -0.61, "C2": 0.68, "F3": -0.55}, "work_function_eV": {"clean": 5.95, "with_it": 6.08}, "d_band_centre_of_the_bonded_atoms_when_clean_eV": -2.18, "largest_move_of_a_slab_atom_Å": 0.2, "wavenumbers_cm-1": "240i 125 136 186 286 372 446 604 1238", "structure_Å": "F1 0.00 0.00 2.68; C2 -0.23 0.31 1.45; F3 -1.42 1.90 2.00; Pt(s) -1.36 -0.59 0.15; Pt(s) 0.95 1.13 0.15; Pt(s) -1.79 2.40 0.02"}}, "run_times": ["a search for a fragment's poses with the learned potential PET-MAD (79 atoms): 514 s on 16 vCPUs (Intel Xeon).", "a search for a step's saddles with the learned potential PET-MAD (79 atoms): 514 s on 16 vCPUs (Intel Xeon).", "rev-vdW-DF2 search for a saddle and its ends in our DFT code, with the learned potential PET-MAD choosing the steps (79 atoms): 384 s on 16 vCPUs (AMD EPYC).", "rev-vdW-DF2 relaxation of a slab in our DFT code (76 atoms): 85 s on 16 vCPUs (Intel Xeon).", "rev-vdW-DF2 single point on a slab in our DFT code, with a search for lower electronic states, 3 runs (76 to 79 atoms): 46 to 482 s each on 16 vCPUs (AMD EPYC, Intel Xeon).", "r²SCAN+rVV10 single point on a slab in our DFT code, with a search for lower electronic states, 2 runs (76 to 79 atoms): 208 to 226 s each on 16 vCPUs (AMD EPYC).", "optB88-vdW single point on a slab in our DFT code, with a search for lower electronic states, 2 runs (76 to 79 atoms): 70 to 71 s each on 16 vCPUs (AMD EPYC).", "RPBE single point on a slab in our DFT code, with a search for lower electronic states, 2 runs (76 to 79 atoms): 65 to 78 s each on 16 vCPUs (AMD EPYC, Intel Xeon).", "searches for saddles and their ends with a learned potential, and not DFT (79 atoms): 17 s on one shared H100.", "rev-vdW-DF2 force constants of an adsorbate by finite differences in our DFT code (79 atoms): 448 s on 16 vCPUs (AMD EPYC)."]}